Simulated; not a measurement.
{"formula": "C10H16CdN6NiO2", "space_group": "C2/c", "property": "phonon spectrum", "method": {"name": "harmonic phonons by finite displacements in r²SCAN+rVV10", "program": "The DFT code for the forces and phonopy 4.13 for the interpolation, with our own scripts for the force constants and sums", "known_error": "In our tests of r²SCAN on insulators without moments, the highest optical frequency at Γ, without any longitudinal shift, was typically 1.3% from the measured one (91 crystals) and the entropy at 298 K 1.2% (62), with nine in ten within about 6 and 4%, but one soft polar mode was 30% too low."}, "notes": ["The force constants are from frozen waves at 6 distinct wavevectors, on a superlattice that is at least 14 Å across.", "The LO–TO splitting is from Born charges and ε∞ found by perturbation theory with r²SCAN.", "The sums over the modes are given whether or not the crystal survives to each temperature, and leave out anharmonicity and thermal expansion.", "An instability between the calculated wavevectors could be missed, as could a weak one to a uniform strain.", "The Debye temperature is that of a Debye spectrum with the same mean frequency, and can lie far from the usual one, which rests on the sound waves.", "The dispersion's lines are in the reciprocal axes of the conventional cell, and run from Γ up to the wave that doubles the primitive cell. A point with * is interpolated, which is least sure for the lowest branches, and can make a real mode imaginary. At ζ = 0 the longitudinal modes have their shift for that direction. Only the lowest and the highest modes are listed, and … stands for the rest.", "Wavevectors q are in the reciprocal axes of the conventional cell.", "The remaining notes are on the crystal's structure and ground state.", "The gap in r²SCAN+rVV10 is typically 20 to 30% too narrow, by our tests."], "caution": "Some of these results are doubtful; see the notes after them.", "structure": {"cell": {"a": 10.858, "b": 10.297, "c": 13.978, "beta": 109.09}, "sites": [["Cd", "4e", 0, 0.1149, 0.25], ["Ni", "4c", 0.25, 0.25, 0], ["C", "8f", 0.0171, 0.4704, 0.5522], ["C", "8f", 0.1373, 0.299, 0.6511], ["C", "8f", 0.1611, 0.1805, 0.0788], ["C", "8f", 0.1791, 0.1282, 0.9024], ["C", "8f", 0.233, 0.1944, 0.6482], ["O", "8f", 0.0969, 0.3619, 0.5549], ["N", "8f", 0.1073, 0.1363, 0.1305], ["N", "8f", 0.1343, 0.0519, 0.8394], ["N", "8f", 0.1528, 0.2464, 0.3698], ["H", "8f", 0.073, 0.4409, 0.9332], ["H", "8f", 0.0688, 0.458, 0.1099], ["H", "8f", 0.0532, 0.256, 0.6663], ["H", "8f", 0.1054, 0.3122, 0.3993], ["H", "8f", 0.186, 0.1789, 0.4256], ["H", "8f", 0.1833, 0.3705, 0.7103], ["H", "8f", 0.1843, 0.1238, 0.5891], ["H", "8f", 0.2365, 0.357, 0.2796]], "relaxed_in": "r²SCAN+rVV10", "starting_structure": "a measured one from the Crystallography Open Database"}, "values": {"has_imaginary_modes": null, "highest_frequency_cm-1": 3534, "optical_frequencies_at_gamma_cm-1": [26, 33, 39, 45, 49, 51, 64, 64, 68, 74, 77, 78, 81, 99, 102, 102, 103, 106, 109, 113, 114, 117, 118, 120, 120, 124, 126, 131, 135, 141, 150, 160, 162, 164, 167, 173, 175, 176, 180, 181, 186, 188, 188, 190, 193, 197, 199, 208, 214, 233, 234, 286, 292, 298, 298, 314, 316, 316, 323, 328, 331, 343, 345, 354, 354, 390, 394, 415, 416, 436, 438, 450, 450, 453, 462, 473, 475, 476, 476, 480, 485, 495, 496, 497, 510, 515, 515, 563, 567, 571, 572, 572, 577, 578, 583, 823, 823, 845, 849, 871, 874, 904, 907, 907, 910, 1009, 1013, 1026, 1026, 1031, 1032, 1038, 1041, 1076, 1076, 1079, 1079, 1111, 1111, 1127, 1130, 1133, 1133, 1160, 1160, 1160, 1161, 1178, 1178, 1199, 1200, 1206, 1206, 1236, 1236, 1262, 1262, 1263, 1265, 1287, 1287, 1320, 1322, 1325, 1328, 1337, 1337, 1374, 1374, 1392, 1392, 1414, 1415, 1429, 1431, 1446, 1450, 1483, 1484, 1485, 1487, 1488, 1488, 1491, 1491, 1507, 1507, 1509, 1509, 1619, 1620, 1627, 1631, 2189, 2190, 2190, 2196, 2203, 2204, 2227, 2227, 2897, 2897, 2909, 2909, 2955, 2956, 2974, 2975, 2989, 2989, 2989, 2989, 3000, 3000, 3000, 3000, 3041, 3041, 3041, 3041, 3089, 3089, 3089, 3089, 3462, 3462, 3463, 3464, 3532, 3532, 3533, 3533], "frequencies_at_zone_boundary_cm-1": {"q = (0, 0, 1/2)": [18, 18, 29, 29, 36, 36, 42, 42, 57, 57, 69, 69, 74, 74, 79, 79, 94, 94, 105, 105, 110, 110, 111, 111, 115, 115, 124, 124, 125, 125, 139, 139, 145, 145, 163, 163, 172, 172, 175, 175, 179, 179, 182, 182, 187, 187, 190, 190, 197, 197, 210, 210, 234, 234, 289, 289, 298, 298, 316, 316, 319, 319, 330, 330, 343, 343, 354, 354, 392, 392, 415, 415, 437, 437, 450, 450, 458, 458, 475, 475, 477, 477, 487, 487, 490, 490, 506, 506, 515, 515, 566, 566, 571, 571, 574, 574, 581, 581, 823, 823, 847, 847, 873, 873, 905, 905, 909, 909, 1013, 1013, 1026, 1026, 1031, 1031, 1040, 1040, 1076, 1076, 1079, 1079, 1111, 1111, 1128, 1128, 1135, 1135, 1160, 1160, 1161, 1161, 1178, 1178, 1200, 1200, 1206, 1206, 1236, 1236, 1263, 1263, 1265, 1265, 1287, 1287, 1320, 1320, 1326, 1326, 1337, 1337, 1374, 1374, 1392, 1392, 1415, 1415, 1430, 1430, 1448, 1448, 1484, 1484, 1486, 1486, 1489, 1489, 1490, 1490, 1507, 1507, 1509, 1509, 1620, 1620, 1630, 1630, 2189, 2189, 2196, 2196, 2203, 2203, 2227, 2227, 2897, 2897, 2909, 2909, 2956, 2956, 2975, 2975, 2989, 2989, 2989, 2989, 3000, 3000, 3000, 3000, 3041, 3041, 3041, 3041, 3089, 3089, 3089, 3089, 3462, 3462, 3464, 3464, 3532, 3532, 3533, 3533], "q = (1/2, 1/2, 0)": [24, 26, 33, 37, 40, 45, 53, 58, 58, 64, 68, 72, 72, 82, 84, 92, 95, 97, 99, 100, 103, 104, 108, 109, 113, 116, 121, 125, 127, 133, 133, 135, 139, 156, 158, 162, 163, 167, 171, 172, 176, 177, 178, 185, 188, 190, 192, 194, 197, 203, 205, 206, 239, 239, 287, 293, 296, 298, 315, 315, 318, 320, 327, 329, 342, 346, 350, 355, 392, 397, 415, 416, 437, 442, 450, 453, 455, 458, 474, 475, 476, 477, 482, 487, 488, 495, 497, 513, 514, 514, 564, 570, 571, 573, 573, 577, 577, 582, 823, 823, 847, 849, 870, 872, 905, 906, 908, 909, 1011, 1015, 1016, 1027, 1031, 1036, 1040, 1047, 1077, 1078, 1078, 1079, 1099, 1111, 1128, 1129, 1133, 1140, 1150, 1161, 1161, 1169, 1178, 1182, 1196, 1200, 1206, 1211, 1236, 1240, 1261, 1263, 1264, 1264, 1287, 1287, 1321, 1322, 1325, 1327, 1336, 1336, 1374, 1374, 1392, 1392, 1413, 1414, 1430, 1430, 1448, 1450, 1483, 1484, 1485, 1486, 1487, 1490, 1490, 1491, 1506, 1508, 1508, 1509, 1620, 1620, 1627, 1629, 2189, 2190, 2192, 2194, 2203, 2207, 2226, 2227, 2897, 2897, 2910, 2910, 2955, 2956, 2974, 2976, 2989, 2989, 2989, 2989, 3000, 3000, 3000, 3000, 3041, 3041, 3041, 3041, 3089, 3089, 3089, 3089, 3462, 3462, 3464, 3464, 3532, 3533, 3533, 3534], "q = (1, 0, 0)": [27, 36, 39, 46, 47, 53, 56, 61, 63, 64, 73, 75, 75, 79, 88, 91, 95, 97, 98, 100, 101, 102, 106, 110, 114, 117, 123, 127, 128, 128, 131, 146, 146, 149, 153, 157, 162, 163, 169, 171, 173, 174, 181, 181, 186, 190, 191, 193, 199, 200, 204, 205, 240, 241, 291, 292, 295, 296, 313, 316, 317, 324, 325, 327, 342, 344, 351, 352, 395, 397, 416, 416, 439, 443, 452, 452, 458, 463, 472, 474, 474, 475, 478, 481, 491, 496, 498, 513, 513, 515, 569, 570, 571, 571, 575, 576, 578, 579, 823, 824, 847, 850, 869, 870, 904, 907, 907, 910, 1014, 1014, 1015, 1016, 1036, 1037, 1047, 1047, 1077, 1078, 1079, 1080, 1099, 1100, 1127, 1128, 1137, 1137, 1150, 1151, 1169, 1169, 1180, 1183, 1195, 1199, 1210, 1211, 1241, 1241, 1261, 1262, 1263, 1264, 1287, 1287, 1322, 1323, 1326, 1326, 1336, 1336, 1374, 1374, 1392, 1392, 1413, 1414, 1429, 1429, 1448, 1449, 1484, 1484, 1484, 1485, 1488, 1488, 1490, 1491, 1503, 1506, 1509, 1510, 1619, 1622, 1626, 1627, 2189, 2190, 2191, 2194, 2204, 2208, 2226, 2227, 2897, 2897, 2910, 2911, 2955, 2956, 2975, 2976, 2989, 2989, 2990, 2990, 2999, 3000, 3000, 3001, 3041, 3041, 3041, 3041, 3089, 3089, 3089, 3089, 3462, 3462, 3463, 3464, 3533, 3533, 3534, 3534], "q = (1/2, 1/2, 1/2)": [30, 31, 37, 39, 41, 42, 45, 49, 62, 63, 63, 69, 78, 83, 83, 92, 95, 97, 100, 100, 105, 106, 109, 110, 111, 118, 118, 124, 124, 129, 136, 139, 145, 152, 154, 159, 163, 168, 169, 173, 175, 176, 182, 185, 186, 190, 190, 196, 198, 202, 205, 210, 239, 239, 286, 293, 295, 299, 313, 315, 316, 322, 327, 330, 343, 345, 350, 356, 392, 396, 415, 416, 438, 441, 450, 452, 455, 464, 473, 474, 475, 476, 480, 483, 490, 495, 505, 509, 514, 515, 566, 570, 571, 571, 575, 576, 578, 582, 823, 823, 847, 849, 870, 872, 905, 906, 909, 909, 1010, 1014, 1016, 1027, 1031, 1036, 1039, 1047, 1077, 1078, 1078, 1079, 1099, 1111, 1128, 1129, 1134, 1138, 1150, 1161, 1161, 1169, 1179, 1181, 1196, 1200, 1206, 1210, 1236, 1240, 1262, 1263, 1263, 1264, 1287, 1287, 1320, 1323, 1325, 1327, 1336, 1336, 1374, 1374, 1392, 1392, 1414, 1414, 1429, 1430, 1448, 1449, 1484, 1484, 1485, 1486, 1488, 1489, 1490, 1491, 1505, 1507, 1509, 1509, 1619, 1620, 1627, 1630, 2189, 2190, 2191, 2196, 2203, 2206, 2226, 2227, 2897, 2897, 2910, 2910, 2955, 2956, 2975, 2976, 2989, 2989, 2989, 2989, 2999, 3000, 3000, 3000, 3041, 3041, 3041, 3041, 3089, 3089, 3089, 3089, 3462, 3462, 3463, 3464, 3532, 3532, 3533, 3534], "q = (1, 0, 1/2)": [40, 40, 43, 43, 46, 46, 61, 61, 65, 65, 69, 69, 77, 77, 90, 90, 95, 95, 98, 98, 105, 105, 108, 108, 116, 116, 119, 119, 129, 129, 136, 136, 148, 148, 160, 160, 162, 162, 169, 169, 175, 175, 181, 181, 189, 189, 193, 193, 195, 195, 205, 205, 241, 241, 292, 292, 296, 296, 315, 315, 320, 320, 325, 325, 346, 346, 349, 349, 396, 396, 416, 416, 441, 441, 453, 453, 457, 457, 475, 475, 476, 476, 482, 482, 488, 488, 507, 507, 514, 514, 570, 570, 573, 573, 573, 573, 579, 579, 823, 823, 849, 849, 870, 870, 905, 905, 909, 909, 1014, 1014, 1015, 1015, 1036, 1036, 1047, 1047, 1077, 1077, 1079, 1079, 1099, 1099, 1128, 1128, 1137, 1137, 1150, 1150, 1169, 1169, 1181, 1181, 1197, 1197, 1211, 1211, 1241, 1241, 1262, 1262, 1263, 1263, 1287, 1287, 1323, 1323, 1326, 1326, 1336, 1336, 1374, 1374, 1392, 1392, 1413, 1413, 1429, 1429, 1448, 1448, 1484, 1484, 1485, 1485, 1488, 1488, 1490, 1490, 1505, 1505, 1510, 1510, 1621, 1621, 1626, 1626, 2190, 2190, 2192, 2192, 2206, 2206, 2226, 2226, 2897, 2897, 2910, 2910, 2955, 2955, 2975, 2975, 2989, 2989, 2990, 2990, 3000, 3000, 3000, 3000, 3041, 3041, 3041, 3041, 3089, 3089, 3089, 3089, 3462, 3462, 3464, 3464, 3533, 3533, 3534, 3534]}, "dispersion_cm-1": {"(ζ, 0, 0)": {"ζ = 0": [0, 0, 0, 27, 33, 39, 45, 49, 51, 64, 64, 68, 74, 77, 78, 81, 99, "…", 3463, 3464, 3532, 3533, 3533, 3533], "ζ = 1/2*": [24, 24, 31, 41, 44, 46, 52, 53, 60, 62, 66, 70, 75, 80, 86, "…", 3464, 3533, 3533, 3534, 3534], "ζ = 1": [27, 36, 39, 46, 47, 53, 56, 61, 63, 64, 73, 75, 75, 79, 88, "…", 3463, 3464, 3533, 3533, 3534, 3534]}, "(0, ζ, 0)": {"ζ = 0": [0, 0, 0, 26, 33, 39, 45, 49, 51, 64, 65, 68, 74, 77, 77, 81, 101, "…", 3463, 3464, 3532, 3533, 3533, 3533], "ζ = 1/2*": [25, 31, 37, 39, 41, 44, 50, 58, 59, 64, 68, 70, 74, 74, 79, "…", 3464, 3532, 3532, 3533, 3534], "ζ = 1": [27, 36, 39, 46, 47, 53, 56, 61, 63, 64, 73, 75, 75, 79, 88, "…", 3463, 3464, 3533, 3533, 3534, 3534]}, "(0, 0, ζ)": {"ζ = 0": [0, 0, 0, 27, 33, 39, 45, 49, 51, 64, 65, 68, 74, 77, 78, 81, 99, "…", 3464, 3464, 3532, 3532, 3533, 3533], "ζ = 1/4*": [12, 12, 24, 27, 33, 36, 43, 49, 51, 64, 66, 67, 75, 76, 78, "…", 3464, 3464, 3532, 3532, 3533, 3533], "ζ = 1/2": [18, 18, 29, 29, 36, 36, 42, 42, 57, 57, 69, 69, 74, 74, 79, 79, 94, 94, 105, 105, 110, 110, 111, 111, 115, 115, 124, 124, 125, 125, "…", 3089, 3089, 3462, 3462, 3464, 3464, 3533, 3533, 3533, 3533]}}, "density_of_states": {"bin_width_cm-1": 200, "percent_of_modes": [23, 10, 13, 0, 5, 12, 9, 8, 2, 0, 2, 2, 0, 0, 6, 5, 0, 4]}, "mean_frequency_cm-1": 1111, "mean_frequency_by_element_cm-1": {"Cd": 109, "Ni": 267, "C": 779, "O": 541, "N": 560, "H": 1712}, "debye_temperature_of_the_mean_frequency_K": 2132, "widest_gap_cm-1": 670, "branch_groups": [{"branches": 52, "range_cm-1": [0, 222], "kinetic_energy_percent": {"N": 34, "C": 28, "H": 11, "Cd": 11}}, {"branches": 2, "range_cm-1": [233, 241], "kinetic_energy_percent": {"C": 39, "H": 32, "N": 13, "O": 12}}, {"branches": 4, "range_cm-1": [285, 300], "kinetic_energy_percent": {"C": 31, "N": 26, "H": 22, "O": 17}}, {"branches": 6, "range_cm-1": [313, 331], "kinetic_energy_percent": {"C": 53, "N": 34}}, {"branches": 4, "range_cm-1": [342, 356], "kinetic_energy_percent": {"C": 45, "N": 32, "H": 20}}, {"branches": 2, "range_cm-1": [390, 397], "kinetic_energy_percent": {"H": 47, "C": 25, "N": 16, "O": 11}}, {"branches": 2, "range_cm-1": [415, 416], "kinetic_energy_percent": {"C": 84, "N": 15}}, {"branches": 2, "range_cm-1": [436, 443], "kinetic_energy_percent": {"H": 42, "C": 36, "O": 13}}, {"branches": 4, "range_cm-1": [450, 464], "kinetic_energy_percent": {"C": 67, "N": 28}}, {"branches": 12, "range_cm-1": [472, 516], "kinetic_energy_percent": {"C": 48, "N": 28, "H": 17}}, {"branches": 8, "range_cm-1": [563, 583], "kinetic_energy_percent": {"C": 37, "H": 21, "Ni": 21, "N": 16}}, {"branches": 2, "range_cm-1": [823, 824], "kinetic_energy_percent": {"H": 89}}, {"branches": 2, "range_cm-1": [845, 850], "kinetic_energy_percent": {"H": 55, "C": 28, "O": 16}}, {"branches": 2, "range_cm-1": [869, 874], "kinetic_energy_percent": {"H": 56, "C": 28, "O": 14}}, {"branches": 4, "range_cm-1": [904, 910], "kinetic_energy_percent": {"C": 40, "H": 34, "N": 24}}, {"branches": 8, "range_cm-1": [1009, 1047], "kinetic_energy_percent": {"H": 52, "C": 34}}, {"branches": 4, "range_cm-1": [1076, 1080], "kinetic_energy_percent": {"C": 43, "H": 36, "N": 18}}, {"branches": 2, "range_cm-1": [1099, 1111], "kinetic_energy_percent": {"C": 56, "H": 37}}, {"branches": 4, "range_cm-1": [1127, 1142], "kinetic_energy_percent": {"O": 47, "C": 42}}, {"branches": 4, "range_cm-1": [1150, 1169], "kinetic_energy_percent": {"H": 60, "C": 33}}, {"branches": 2, "range_cm-1": [1177, 1183], "kinetic_energy_percent": {"H": 52, "C": 36}}, {"branches": 4, "range_cm-1": [1195, 1211], "kinetic_energy_percent": {"H": 74, "C": 20}}, {"branches": 2, "range_cm-1": [1236, 1241], "kinetic_energy_percent": {"H": 87}}, {"branches": 4, "range_cm-1": [1261, 1265], "kinetic_energy_percent": {"H": 86}}, {"branches": 2, "range_cm-1": [1287, 1287], "kinetic_energy_percent": {"H": 93}}, {"branches": 4, "range_cm-1": [1320, 1328], "kinetic_energy_percent": {"H": 86}}, {"branches": 2, "range_cm-1": [1336, 1337], "kinetic_energy_percent": {"H": 82, "C": 15}}, {"branches": 2, "range_cm-1": [1374, 1375], "kinetic_energy_percent": {"H": 79, "C": 20}}, {"branches": 2, "range_cm-1": [1391, 1392], "kinetic_energy_percent": {"H": 75, "C": 22}}, {"branches": 2, "range_cm-1": [1413, 1415], "kinetic_energy_percent": {"H": 67, "C": 31}}, {"branches": 2, "range_cm-1": [1429, 1431], "kinetic_energy_percent": {"H": 62, "C": 35}}, {"branches": 2, "range_cm-1": [1446, 1450], "kinetic_energy_percent": {"H": 58, "C": 40}}, {"branches": 8, "range_cm-1": [1483, 1491], "kinetic_energy_percent": {"H": 93}}, {"branches": 4, "range_cm-1": [1503, 1510], "kinetic_energy_percent": {"H": 92}}, {"branches": 4, "range_cm-1": [1619, 1631], "kinetic_energy_percent": {"H": 93}}, {"branches": 6, "range_cm-1": [2189, 2208], "kinetic_energy_percent": {"C": 56, "N": 44}}, {"branches": 2, "range_cm-1": [2226, 2227], "kinetic_energy_percent": {"C": 57, "N": 43}}, {"branches": 2, "range_cm-1": [2897, 2897], "kinetic_energy_percent": {"H": 94}}, {"branches": 2, "range_cm-1": [2909, 2911], "kinetic_energy_percent": {"H": 94}}, {"branches": 2, "range_cm-1": [2955, 2956], "kinetic_energy_percent": {"H": 92}}, {"branches": 2, "range_cm-1": [2974, 2976], "kinetic_energy_percent": {"H": 91}}, {"branches": 4, "range_cm-1": [2989, 2990], "kinetic_energy_percent": {"H": 95}}, {"branches": 4, "range_cm-1": [2999, 3001], "kinetic_energy_percent": {"H": 94}}, {"branches": 4, "range_cm-1": [3041, 3041], "kinetic_energy_percent": {"H": 90}}, {"branches": 4, "range_cm-1": [3089, 3089], "kinetic_energy_percent": {"H": 91}}, {"branches": 4, "range_cm-1": [3462, 3464], "kinetic_energy_percent": {"H": 95}}, {"branches": 4, "range_cm-1": [3532, 3534], "kinetic_energy_percent": {"H": 92}}], "zero_point_energy_meV_per_atom": 206.7, "vibrational_free_energy_meV_per_atom": {"50 K": 206, "100 K": 205, "200 K": 198, "298 K": 186, "600 K": 131, "1000 K": 21}, "vibrational_entropy_J_per_K_mol_atoms": {"50 K": 1.7, "100 K": 4.4, "200 K": 9.1, "298 K": 12.8, "600 K": 21.9, "1000 K": 30.9}, "isochoric_heat_capacity_J_per_K_mol_atoms": {"50 K": 2.7, "100 K": 5.2, "200 K": 8.3, "298 K": 10.6, "600 K": 15.6, "1000 K": 19.4}, "isochoric_specific_heat_at_298_K_J_per_g_K": 0.898, "mean_on_site_force_constant_N_per_m": {"Cd": 119, "Ni": 415, "C": 785, "O": 465, "N": 685, "H": 236}, "rms_displacement_along_one_axis_at_298_K_Å": null, "rms_displacement_along_one_axis_at_0_K_Å": null, "rms_displacement_by_axis_at_298_K_Å": null}, "ground_state": {"method": "r²SCAN+rVV10", "program": "dft", "energy_above_hull_meV_per_atom": 220, "magnetic_order": "none"}, "notes_on_the_results": {"notes": ["The mode of 18 cm⁻¹ at q = (0, 0, 1/2) is within the calculation's noise of zero, and so might be imaginary.", "The optical frequencies at Γ are without the shift of the longitudinal modes, which takes none above the highest.", "The zone's boundary is listed only where a wave doubles the cell. The softest mode there has 30% of its kinetic energy on Cd, 27% on C and 23% on N.", "A mode at Γ or on the zone's boundary is too soft, beside the calculation's noise, to be sure of its frequency or that it's real, so the displacements are unsettled and may be far off, and the sums at 50 to 200 K are less sure than the rest."]}, "run_times": {"this_property": ["r²SCAN+rVV10 single point, 500 runs: from 16 s (72 atoms, 32 k-points) to 4.8 min (144 atoms, 16 k-points) on 16 vCPUs, summing to 8.2 h.", "r²SCAN DFPT permittivity and Born charges with their ground state (72 atoms, 18 k-points, further k-points of its own for the field's response): 54 s on 16 vCPUs (Intel Xeon).", "phonopy, phonon spectrum and thermal properties from given force constants (72 atoms): 31 s on 4 vCPUs (AMD EPYC).", "phonopy, phonon density of states from given force constants (72 atoms): 10 s on 4 vCPUs (AMD EPYC).", "phonopy, phonon dispersion from given force constants (72 atoms): 4 s on 4 vCPUs (AMD EPYC).", "Together these used 131 vCPU-hours."]}}